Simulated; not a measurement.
{"formula": "Np(HF2)F4", "space_group": "C2/m", "property": "Mössbauer parameters", "of": {"nucleus": "237Np"}, "method": {"name": "r²SCAN+rVV10", "program": "dft", "known_error": "In our tests its isomer shifts missed 6 measured ones by 6 mm/s on average, of a range of 92."}, "notes": ["The parameters are for atoms at rest. They are calculated with harder PAW data than usual. Velocities are for the γ ray of 59.54 keV. The coupling is eQVzz, for the ground level's tabulated quadrupole moment Q of +3886 mb (Stone, IAEA, INDC(NDS)-0833, 2021).", "The isomer shift is against NpAl₂, from the density at the nucleus by a straight line that is fitted to the measured shifts of 6 sites. So few sites, of which only one is in a metal, make the known error itself unsure. The one of Np(VI) was missed by 16 mm/s when it was left out of the fit. We haven't compared this nucleus's calculated couplings with measured ones.", "Spin–orbit coupling is left out, which can move the gradients at and beside Np. In our tests it moved some heavy elements' by next to nothing, and Bi's in Bi₂Se₃ by over half.", "The gradients are those of the magnetic state, whose order, uneven filling of the orbitals or slight distortion can give a site a gradient or an asymmetry that the structure's symmetry forbids.", "The remaining notes are on the crystal's structure and ground state.", "A partly filled 5f shell has several states in r²SCAN, and a calculation can end in one that is up to 0.1 eV per atom above the lowest, with another gap and another ranking of the magnetic orders.", "The ground state's moments on neptunium are the spins alone, without the orbital moments that spin–orbit coupling brings. The real moments on neptunium, and their order, may be quite different, or they may vanish.", "r²SCAN puts the filled 5f levels of neptunium too high and the empty ones too low, so the real gap may be much wider than r²SCAN's, as it was by 1.5 to 2 eV in our tests of three dioxides.", "r²SCAN+rVV10 can choose the wrong magnetic order, or give one to a crystal that really has none."], "caution": "The crystal's structure or ground state is in some doubt; see the notes after the results.", "structure": {"cell": {"a": 5.121, "b": 8.593, "c": 4.85, "beta": 97.55}, "sites": [["Np", "2a", 0, 0, 0], ["H", "2d", 0, 0.5, 0.5], ["F", "4i", 0.3818, 0, 0.2849], ["F", "8j", 0.1397, 0.1651, 0.7668]], "relaxed_in": "r²SCAN+rVV10", "starting_structure": "a calculated one from the Alexandria database"}, "values": {"sites": {"Np": {"isomer_shift_mm_per_s": -35, "quadrupole_coupling_mm_per_s": null}}}, "ground_state": {"method": "r²SCAN+rVV10", "program": "dft", "energy_above_hull_meV_per_atom": 44, "magnetic_order": "ferromagnetic", "kind_of_order_is_decided_in_this_method": false}, "notes_on_the_results": {"notes": ["At Np the calculation gives a quadrupole coupling eQVzz of +36.97 mm/s, from Vzz = +18.9 towards a neighbouring F and η = 0.59, with Vzz in 10²¹ V/m².", "No quadrupole coupling is given as a value, since the f shell may be partly filled, and this calculation can't be relied on for which of its orbitals are filled.", "No hyperfine field is given, since at Np it usually comes mostly from the 5f electrons' orbital moment, which needs spin–orbit coupling.", "The remaining notes are on the crystal's structure and ground state.", "The magnetic order is undecided, since the lowest states are too close to rank with confidence."]}, "run_times": {"this_property": ["r²SCAN+rVV10 single point with electric field gradients (8 atoms, 8×8×8 k-mesh, spin-polarised, 800 eV cutoff): 55 s on 16 vCPUs (Intel Xeon)."]}}